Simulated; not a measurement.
{"formula": "SmBi2O4Br", "space_group": "P4/mmm", "property": "dielectric response", "method": {"name": "r²SCAN perturbation theory, at 0 K", "program": "our DFT code", "known_error": "In our tests of r²SCAN on salts of Pb or Bi, without spin–orbit coupling, the static permittivity was typically 17% from the measured one and up to 68% (12 crystals), and no electronic permittivity under 10 was compared with a measurement, but no tested crystal had 4f in the core."}, "notes": ["The indices and the reflectance, at normal incidence, hold well below the gap and above the vibrations, and the polarisability is by Clausius and Mossotti's relation. A single permittivity is a mean over directions, and the single index and the reflectance follow from the mean electronic permittivity. The principal indices are listed lowest first, and the birefringence is their spread.", "Tensors have x along a and y in the plane of a and b, and a Born tensor is that of the atom at its site's listed position, with a row for each direction of the field.", "The listed frequencies are harmonic, at Γ and transverse, with each degenerate set given once. Stability away from Γ wasn't calculated.", "The remaining notes are on the crystal's structure and ground state.", "Sm is calculated as trivalent, with its 4f electrons held in the core, so their moment and levels are left out. Its PAW file is pslibrary's, regenerated with an added f projector that was set by agreement with VASP.", "Sm's empty 4f level may really lie below the conduction band, and narrow the gap.", "The gap in r²SCAN is typically 20 to 30% too narrow, by our tests.", "With spin–orbit coupling a gap in r²SCAN is usually too narrow, so it needn't be nearer the real one than the gap without.", "The ground state's values with spin–orbit coupling are our DFT code's without it, plus the changes that VASP finds in r²SCAN, since our DFT code can't add it with our PAW files that hold 4f electrons in the core."], "caution": "The crystal's structure or ground state is in some doubt; see the notes after the results.", "values": {"static_permittivity": 26.4, "electronic_permittivity": 5.42, "ionic_permittivity": 21.0, "refractive_index": 2.33, "principal_refractive_indices": [2.207, 2.387, 2.387], "birefringence": 0.18, "reflectance_below_the_gap": 0.159, "electronic_polarisability_Å3_per_formula_unit": 20.3, "static_permittivity_tensor": [[31.8, 0, 0], [0, 31.8, 0], [0, 0, 15.7]], "electronic_permittivity_tensor": [[5.7, 0, 0], [0, 5.7, 0], [0, 0, 4.87]], "born_charges_e": [{"site": "Sm", "mean": 4.28, "tensor": [[3.77, 0, 0], [0, 3.77, 0], [0, 0, 5.29]]}, {"site": "Bi", "mean": 4.37, "tensor": [[5.17, 0, 0], [0, 5.17, 0], [0, 0, 2.76]]}, {"site": "O", "mean": -2.79, "tensor": [[-3.92, 0, 0], [0, -2.2, 0], [0, 0, -2.25]]}, {"site": "Br", "mean": -1.86, "tensor": [[-1.87, 0, 0], [0, -1.87, 0], [0, 0, -1.83]]}], "infrared_active_frequencies_cm-1": [64, 79, 107, 198, 267, 414, 444], "permittivity_that_each_adds": [8.37, 2.64, 0.76, 0.03, 7.95, 0.94, 0.3], "other_optical_frequencies_cm-1": [58, 120, 274, 310, 417, 455, 532], "highest_polar_longitudinal_frequency_cm-1": 524}, "structure": {"cell": {"a": 3.919, "c": 9.304}, "sites": [["Sm", "1a", 0, 0, 0], ["Bi", "2h", 0.5, 0.5, 0.2703], ["O", "4i", 0, 0.5, 0.1538], ["Br", "1b", 0, 0, 0.5]], "relaxed_in": "r²SCAN", "starting_structure": "a measured one from the Crystallography Open Database"}, "ground_state": {"method": "r²SCAN", "program": "our DFT code", "energy_above_hull_meV_per_atom": 0, "magnetic_order_without_4f_moments": "none"}, "notes_on_the_results": {"notes": ["Of the 21.0 that the ions add to the mean permittivity, 8.37 comes from the vibration at 64 cm⁻¹ (kinetic energy 87% Br and 12% Bi), 7.95 from that at 267 cm⁻¹ (88% O) and 2.64 from that at 79 cm⁻¹ (86% Br). The polar vibrations' mean frequency, weighted by what each adds and taken over inverse squares, is 89 cm⁻¹.", "The lowest optical vibration's kinetic energy is 97% Bi, and the highest one's 96% O.", "The structure's symmetry forbids piezoelectricity.", "The remaining notes are on the crystal's structure and ground state.", "The ground state's band edges weren't searched for again with spin–orbit coupling, so its gap with that may be too wide."]}, "run_times": {"this_property": ["Our DFT code, r²SCAN DFPT Γ-point phonons, permittivity and Born charges with their ground state (8 atoms, 100 k-points, 400-point k-mesh for the field's response in a reduced basis, 1,176-point k-mesh for the sum of the electric susceptibility): 2.4 min on 4 vCPUs (AMD EPYC 9R45)."]}}